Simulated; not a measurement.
{"material": "amorphous SiO₂/largely crystalline HfO₂ with an oxide layer of 75% Lu and 25% Sr", "family": "dipole layers between amorphous silica and largely crystalline hafnia", "design": {"dopant": "Lu", "codopant": "Sr", "share": 25}, "added_cations_1e14_per_cm2": {"Lu": 5.44, "Sr": 1.81}, "method": "Learned potentials made this structure. NEP89 quenched the two films, and PET-MAD relaxed them, and then, with every mass set to 25 u, melted the middle of the stack at 5000 K, held it at 3200 K for 4.5 ps, cooled it to 1400 K in 9 ps and then to 100 K, and relaxed it. r²SCAN at 500 eV (PAW, Γ point, dipole correction) then relaxed it for up to 12 steps, towards 0.12 eV/Å. Atoms tagged 0 stayed where the potentials put them, and those tagged 2 moved as one body. The undoped stacks' and crystalline oxides' values were calculated beforehand in the DFT code, with the same PAW files. A threshold shift is the vacuum step of a blank, which is the same stack with a layer of HfO₂, less this stack's.", "check_against_measurements": "This method missed its check: for six elements, differences between mean shifts were 0.32 V off, where 0.25 was allowed and predicting no change gives 0.44. That supports a large change's direction, and not its size. The other quantities are unchecked. No measured shift was compared for Lu. Measured with Sr alone, in other stacks: the most negative of five caps of unknown dose (Kirsch et al., Applied Physics Letters, 2008), whose shifts were 0.25 to 0.6 V in size (Sivasubramani et al., VLSI Symposium 2007).", "limits": "There is no silicon channel, gate metal or fixed charge, and the layer was put at the interface by hand. The potentials have no explicit long-range electrostatics. PET-MAD's energies favour large dipoles more than r²SCAN's do, so it probably exaggerates differences between layers. The slab's free faces can set its gap. The melt's height is fixed by an assumed volume for each oxide, which the added thickness mostly repeats.", "note": "This is one small glass. Its step scatters from glass to glass by 0.6 to 1.2 V, depending on the layer, so only the mean of many is a prediction. A state's shares are as the DFT code divides it among the atoms, and another division would give other shares.", "zero_of_the_shifts": "The blank only adds HfO₂ to HfO₂, which should shift nothing, yet its vacuum step lies 0.26 ± 0.05 V from that of the stack with no layer, for an unknown cause. So the zero of these shifts is unsure by about that much, and those from the blank were mostly more negative than the measured ones.", "threshold_shift_of_all_cells_V": {"mean": -0.418, "standard_error": 0.079, "cells": 126, "mean_from_the_stack_with_no_layer": -0.154}, "r2SCAN": {"vacuum_step_hafnia_less_silica_eV": -1.175, "slab_gap_eV": 3.207, "highest_filled_state_shares": {"O": 0.91, "Si": 0.01, "Hf": 0.01, "Lu": 0.07, "Sr": 0.0}, "lowest_empty_state_shares": {"O": 0.49, "Si": 0.0, "Hf": 0.51, "Lu": 0.01, "Sr": 0.0}, "threshold_shift_V": 0.03, "largest_force_left_eV_per_angstrom": 0.464, "dopants": {"Lu": {"effective_coordination_number": 4.82, "oxygen_bond_angstrom": 2.175, "share_of_its_oxygens_on_Si": 0.27, "share_of_its_oxygens_on_Hf": 0.81}, "Sr": {"effective_coordination_number": 5.8, "oxygen_bond_angstrom": 2.657, "share_of_its_oxygens_on_Si": 0.92, "share_of_its_oxygens_on_Hf": 0.54}}, "Si_O_Si_bridges": 39, "oxygens_on_one_Si": 18, "O_O_bonds": 0}, "structure_from_the_learned_potentials": {"cell_angstrom": [10.5, 10.5, 29.0], "elements": "O O O O O O O O O Si O O Si Si O Si Si Si O O O O O O O Si O O O O O Si O O O O O O O O O O Si Si Si O Si O O O Si O O O Si Si O O Si Si Si O Si O Si Si O O Si O Si Si O Hf O O Hf Hf Hf O O Hf Hf O O O O Hf O O O O Hf Hf Hf Hf Hf O O O O Hf Hf O O O Hf O Hf O O O Hf Hf O O Hf O O Hf O Hf O O O Hf Hf O O O O O O Hf O O O O O O O O O O O Lu O O O O O Lu O O O O Lu Sr Lu O Sr Lu Lu", "tags": "0110111011010100010100100010011100100001110011011111110100010000010011112111221212211112112211111122211222221222112122222212122111112212221211111111111111111111111", "positions_angstrom": [[2.528, 2.356, 7.727], [6.479, 9.73, 13.035], [9.346, 0.172, 10.51], [9.384, 2.866, 5.454], [3.544, 2.709, 12.125], [2.558, 10.479, 17.614], [5.406, 6.404, 14.811], [5.701, 1.542, 8.112], [5.57, 1.949, 10.595], [2.301, 8.256, 9.732], [9.777, 0.232, 5.724], [9.804, 7.11, 12.203], [1.121, 2.605, 8.501], [1.14, 1.425, 14.844], [4.651, 5.591, 5.184], [5.046, 5.304, 8.339], [5.757, 1.38, 6.5], [9.815, 9.362, 9.702], [10.267, 6.33, 7.54], [7.755, 1.241, 15.544], [6.161, 8.542, 7.842], [0.676, 4.146, 8.344], [5.846, 8.722, 10.61], [8.3, 8.687, 6.172], [2.06, 7.514, 8.325], [2.782, 2.344, 6.108], [4.377, 8.236, 12.929], [6.246, 7.569, 5.399], [6.214, 5.723, 7.307], [8.976, 8.012, 10.03], [0.955, 9.214, 10.015], [8.926, 6.604, 10.885], [2.756, 3.814, 5.42], [6.211, 10.37, 6.025], [7.975, 2.31, 9.477], [10.495, 1.789, 7.66], [9.468, 9.701, 8.178], [2.093, 6.323, 6.015], [4.251, 1.66, 5.886], [3.719, 8.997, 9.284], [0.451, 2.238, 9.982], [9.371, 9.168, 13.891], [6.706, 8.83, 6.345], [8.045, 3.649, 6.041], [5.274, 9.319, 12.055], [2.665, 4.768, 13.446], [3.29, 5.213, 6.003], [5.259, 5.794, 18.762], [1.92, 10.498, 14.703], [4.824, 6.616, 9.271], [4.795, 1.648, 11.976], [5.635, 4.013, 9.147], [9.024, 2.326, 11.9], [7.593, 5.953, 11.474], [1.117, 7.121, 7.054], [9.326, 1.824, 10.446], [1.428, 1.684, 5.46], [7.371, 4.934, 5.212], [9.78, 4.975, 8.306], [2.959, 3.172, 13.648], [6.162, 5.963, 5.702], [6.855, 2.518, 6.064], [9.676, 9.382, 6.608], [8.59, 4.231, 7.481], [10.389, 1.69, 6.028], [5.192, 8.268, 9.194], [3.717, 4.89, 7.533], [0.492, 8.458, 6.362], [6.423, 4.657, 18.816], [9.484, 5.448, 9.835], [6.334, 2.478, 9.312], [9.172, 7.571, 13.698], [3.68, 9.131, 23.816], [0.354, 6.658, 16.503], [1.585, 2.115, 16.272], [9.373, 2.58, 17.801], [1.931, 2.73, 23.385], [1.931, 7.979, 23.383], [2.593, 2.77, 20.104], [7.183, 6.69, 23.752], [2.378, 7.382, 14.98], [3.68, 5.315, 22.285], [5.431, 7.978, 23.384], [5.221, 8.779, 18.289], [9.414, 6.883, 17.806], [6.146, 3.26, 19.563], [3.724, 2.423, 18.542], [0.184, 0.066, 22.284], [8.944, 10.352, 17.898], [7.444, 9.027, 16.249], [0.179, 3.881, 23.809], [5.43, 9.446, 21.996], [0.627, 3.444, 17.398], [3.784, 6.458, 13.796], [2.063, 6.262, 19.403], [9.16, 10.132, 15.844], [6.735, 5.468, 13.251], [1.799, 7.78, 17.961], [0.182, 6.692, 23.752], [3.682, 1.441, 23.758], [1.932, 4.195, 21.994], [5.33, 7.489, 19.698], [2.377, 9.086, 16.191], [8.933, 9.45, 21.992], [1.933, 1.468, 21.804], [8.934, 6.72, 21.798], [8.931, 2.728, 23.378], [0.182, 9.133, 23.809], [5.39, 1.476, 19.55], [7.178, 3.879, 23.805], [5.428, 1.467, 21.798], [7.182, 1.44, 23.749], [7.003, 9.693, 18.116], [8.852, 6.75, 19.633], [5.431, 6.718, 21.8], [0.322, 10.469, 20.178], [5.429, 2.729, 23.379], [8.93, 4.198, 21.99], [8.936, 1.47, 21.796], [0.18, 5.314, 22.283], [1.934, 6.717, 21.8], [7.181, 0.063, 22.283], [7.39, 8.144, 19.581], [3.681, 3.882, 23.811], [2.406, 7.331, 11.033], [7.18, 5.315, 22.283], [3.681, 0.064, 22.289], [0.201, 5.89, 20.134], [3.234, 4.759, 20.146], [3.376, 7.77, 20.013], [7.449, 5.38, 19.982], [0.854, 2.825, 19.397], [1.934, 9.443, 21.992], [8.932, 7.982, 23.38], [7.145, 0.398, 20.0], [3.681, 6.69, 23.755], [0.181, 1.44, 23.755], [5.428, 4.196, 21.989], [1.59, 5.243, 17.704], [7.182, 9.131, 23.809], [3.822, 2.702, 14.901], [10.064, 1.2, 14.833], [3.628, 0.503, 20.24], [0.286, 8.88, 16.211], [1.512, 2.419, 13.634], [5.952, 8.632, 14.813], [10.079, 4.599, 16.206], [7.569, 3.875, 14.083], [4.95, 5.456, 12.386], [4.289, 9.686, 15.674], [4.256, 0.099, 11.832], [8.218, 3.37, 16.125], [5.806, 0.839, 17.725], [7.617, 7.186, 13.87], [10.095, 6.742, 14.692], [7.04, 4.459, 17.386], [7.764, 1.684, 13.475], [1.325, 8.906, 12.834], [2.129, 9.575, 19.414], [5.785, 1.894, 13.159], [3.155, 4.946, 10.942], [9.297, 1.252, 19.456], [3.973, 1.281, 16.517]]}, "structure_after_r2SCAN": {"cell_angstrom": [10.5, 10.5, 29.0], "elements": "O O O O O O O O O Si O O Si Si O Si Si Si O O O O O O O Si O O O O O Si O O O O O O O O O O Si Si Si O Si O O O Si O O O Si Si O O Si Si Si O Si O Si Si O O Si O Si Si O Hf O O Hf Hf Hf O O Hf Hf O O O O Hf O O O O Hf Hf Hf Hf Hf O O O O Hf Hf O O O Hf O Hf O O O Hf Hf O O Hf O O Hf O Hf O O O Hf Hf O O O O O O Hf O O O O O O O O O O O Lu O O O O O Lu O O O O Lu Sr Lu O Sr Lu Lu", "tags": "0110111011010100010100100010011100100001110011011111110100010000010011112111221212211112112211111122211222221222112122222212122111112212221211111111111111111111111", "positions_angstrom": [[2.528, 2.356, 7.727], [6.673, 9.094, 13.052], [9.364, 0.246, 10.503], [9.384, 2.866, 5.454], [4.35, 2.845, 12.36], [3.438, 10.657, 17.757], [6.095, 6.584, 15.007], [5.701, 1.542, 8.112], [5.843, 1.784, 10.62], [2.347, 8.4, 9.633], [9.777, 0.232, 5.724], [10.244, 7.0, 12.182], [1.121, 2.605, 8.501], [2.016, 1.462, 14.964], [4.651, 5.591, 5.184], [5.046, 5.304, 8.339], [5.757, 1.38, 6.5], [9.916, 9.462, 9.7], [10.267, 6.33, 7.54], [8.781, 1.476, 15.619], [6.161, 8.542, 7.842], [0.676, 4.146, 8.344], [5.766, 8.607, 10.641], [8.3, 8.687, 6.172], [2.06, 7.514, 8.325], [2.782, 2.344, 6.108], [4.224, 8.135, 12.973], [6.246, 7.569, 5.399], [6.214, 5.723, 7.307], [9.215, 8.076, 10.135], [1.069, 9.434, 9.87], [9.203, 6.658, 10.947], [2.756, 3.814, 5.42], [6.211, 10.37, 6.025], [8.059, 2.361, 9.407], [10.495, 1.789, 7.66], [9.468, 9.701, 8.178], [2.093, 6.323, 6.015], [4.251, 1.66, 5.886], [3.768, 9.089, 9.112], [0.538, 2.194, 9.969], [10.002, 9.128, 13.919], [6.706, 8.83, 6.345], [8.045, 3.649, 6.041], [5.354, 9.081, 12.179], [3.257, 4.857, 13.762], [3.29, 5.213, 6.003], [6.196, 6.152, 18.847], [3.007, 10.672, 14.947], [4.822, 6.618, 9.269], [5.308, 1.526, 12.116], [5.637, 3.998, 9.178], [9.216, 2.533, 11.797], [7.876, 6.146, 11.659], [1.117, 7.121, 7.054], [9.397, 1.884, 10.383], [1.428, 1.684, 5.46], [7.371, 4.934, 5.212], [9.78, 4.975, 8.306], [3.742, 3.296, 13.845], [6.162, 5.963, 5.702], [6.855, 2.518, 6.064], [9.676, 9.382, 6.608], [8.59, 4.231, 7.481], [10.389, 1.69, 6.028], [5.187, 8.282, 9.17], [3.717, 4.89, 7.533], [0.492, 8.458, 6.362], [7.319, 4.975, 18.912], [9.5, 5.471, 9.829], [6.401, 2.463, 9.299], [9.959, 7.509, 13.746], [4.664, 9.402, 23.918], [1.249, 6.78, 16.479], [2.27, 2.238, 16.387], [10.206, 2.913, 17.953], [2.915, 3.001, 23.487], [2.915, 8.25, 23.485], [3.54, 2.995, 20.176], [8.166, 6.961, 23.854], [3.201, 7.227, 15.7], [4.664, 5.586, 22.387], [6.415, 8.249, 23.486], [6.137, 9.249, 18.635], [10.333, 7.052, 17.869], [6.974, 3.578, 19.628], [4.616, 2.614, 18.582], [1.168, 0.336, 22.386], [9.924, 10.606, 17.931], [8.312, 9.221, 16.413], [1.162, 4.151, 23.911], [6.414, 9.716, 22.098], [1.485, 3.673, 17.506], [4.334, 6.514, 14.202], [3.002, 6.488, 19.5], [10.03, 10.209, 15.875], [7.282, 5.622, 13.488], [2.615, 8.078, 18.242], [1.166, 6.962, 23.854], [4.666, 1.711, 23.86], [2.915, 4.465, 22.096], [6.306, 7.792, 19.872], [3.244, 9.196, 16.417], [9.917, 9.72, 22.094], [2.917, 1.739, 21.906], [9.918, 6.991, 21.9], [9.915, 2.999, 23.48], [1.166, 9.403, 23.911], [6.348, 1.744, 19.61], [8.162, 4.15, 23.907], [6.412, 1.737, 21.9], [8.166, 1.71, 23.851], [7.974, 9.974, 18.259], [9.838, 6.983, 19.701], [6.415, 6.988, 21.902], [1.295, 10.702, 20.301], [6.413, 3.0, 23.481], [9.914, 4.468, 22.092], [9.92, 1.74, 21.898], [1.164, 5.585, 22.385], [2.917, 6.987, 21.902], [8.165, 0.334, 22.385], [8.39, 8.405, 19.66], [4.665, 4.152, 23.913], [2.53, 7.572, 10.97], [8.164, 5.585, 22.385], [4.665, 0.334, 22.391], [1.158, 6.092, 20.253], [4.184, 4.97, 20.212], [4.352, 7.962, 20.157], [8.393, 5.641, 20.063], [1.792, 3.003, 19.472], [2.918, 9.714, 22.094], [9.916, 8.252, 23.482], [8.137, 0.707, 20.082], [4.665, 6.96, 23.857], [1.165, 1.71, 23.857], [6.412, 4.466, 22.091], [2.45, 5.453, 17.81], [8.165, 9.401, 23.911], [4.653, 2.896, 15.09], [11.034, 0.967, 14.629], [4.606, 0.794, 20.347], [1.165, 8.983, 16.185], [2.344, 2.474, 13.766], [6.82, 8.612, 15.075], [10.943, 4.79, 16.227], [8.097, 3.983, 14.249], [5.454, 5.587, 12.712], [5.173, 9.626, 15.898], [4.543, 0.046, 12.062], [9.065, 3.62, 16.258], [6.779, 1.14, 17.779], [8.512, 7.022, 14.279], [11.221, 6.903, 14.532], [7.92, 4.783, 17.47], [8.36, 1.977, 13.605], [1.907, 9.322, 12.859], [3.118, 9.783, 19.604], [6.434, 1.474, 13.216], [3.604, 5.342, 11.256], [10.283, 1.478, 19.538], [4.829, 1.391, 16.654]]}, "run_times": ["melt and quench of 2 cells with the learned potential PET-MAD, 64 runs (163 atoms): 2,035 to 5,457 s each on 4 vCPUs (AMD EPYC, Intel Xeon).", "r²SCAN relaxation, 127 runs (163 atoms): 138 to 1,285 s each on 16 vCPUs (AMD EPYC, Intel Xeon).", "HSE06 single point, 4 runs (163 atoms): 678 to 1,212 s each on 16 vCPUs (Intel Xeon)."]}